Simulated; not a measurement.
{"formula": "EuCdGeSe4", "space_group": "Ama2", "property": "relaxed structure and ground state", "method": {"name": "BLYP", "program": "dft", "in_general": "The crystal is relaxed with density functional theory in a plane-wave PAW code, using BLYP, a GGA functional, with spin. DFT starts from a learned potential's guess (PET-MAD or PET-OMat) where that lies near the starting structure, and from the starting structure too where the guess goes far. A few collinear magnetic orders are tried wherever a moment survives, and the relaxation keeps the starting symmetry unless such an order lowers it. All this is at 0 K, for perfectly ordered crystals, without zero-point energy, spin–orbit coupling, a Hubbard U or long-range dispersion forces."}, "notes": ["Eu's 4f electrons are in the valence. Functionals often place such levels poorly, and we haven't tested BLYP on them."], "values": {"volume_Å3_per_atom": 30.43, "density_g_per_cm3": 5.09, "formation_energy_eV_per_atom": -0.884, "band_gap_eV": 0.14, "least_direct_gap_eV": 0.14, "magnetic_order": "antiferromagnetic", "net_spin_moment_μB_per_formula_unit": 0.0, "largest_atomic_spin_moment_μB": 6.84}, "structure": {"cell": {"a": 11.153, "b": 11.074, "c": 6.899}, "sites": [["Eu", "4a", 0, 0, 0], ["Cd", "4b", 0.25, 0.1561, 0.4427], ["Ge", "4b", 0.25, 0.2805, 0.9957], ["Se", "4b", 0.25, 0.0889, 0.8138], ["Se", "4b", 0.25, 0.4352, 0.7489], ["Se", "8c", 0.0767, 0.2645, 0.2123]], "relaxed_in": "BLYP", "starting_structure": "a measured one from the Crystallography Open Database", "before_relaxation": {"space_group": "Ama2", "cell": {"a": 10.752, "b": 10.627, "c": 6.674}, "sites": [["Eu", "4a", 0, 0, 0], ["Cd", "4b", 0.25, 0.1682, 0.4393], ["Ge", "4b", 0.25, 0.2798, 0.9868], ["Se", "4b", 0.25, 0.0885, 0.8016], ["Se", "4b", 0.25, 0.4365, 0.7431], ["Se", "8c", 0.0749, 0.2696, 0.2008]]}}, "measured": ["The calculation began from the structure of COD 7701945 (Xing et al., Dalton Transactions, 2019, doi:10.1039/C9DT03755A)."], "notes_on_the_results": {"notes": ["Relaxed EuCdGeSe₄: space group Ama2, 14 atoms in the primitive cell, 30.43 Å³ per atom, 5.09 g/cm³", "Neighbours: Eu has 8 Se at 3.22 to 3.39 Å. Cd has 4 Se (1 at 2.67, 2 at 2.78 and 1 at 2.79 Å) [CdSe₄, with angles of 88, 96, 102 and 132°]. Ge has 4 Se (1 at 2.42, 2 at 2.45 and 1 at 2.46 Å) [GeSe₄ tetrahedron, angles 104 to 119°]. Se1 has 1 Ge at 2.46 Å, 1 Cd at 2.67 Å (Ge–Se–Cd 104°) and 2 Eu at 3.22 Å. Se2 has 1 Ge at 2.42 Å, 1 Cd at 2.79 Å (Ge–Se–Cd 107°) and 2 Eu at 3.35 Å. Se3 has 1 Ge at 2.45 Å, 1 Cd at 2.78 Å (Ge–Se–Cd 80°) and 2 Eu at 3.38 and 3.39 Å. The shortest Cd–Ge distance is 3.38 Å.", "Formation energy: −0.884 eV per atom, from bcc Eu (space group Im-3m, antiferromagnetic in BLYP), hcp Cd (space group P6_3/mmc), Ge (space group Fd-3m) and trigonal Se (space group P3_121).", "Magnetism: antiferromagnetic, with no net moment. Spins are opposed in all of the Eu–Eu pairs at 5.58 Å and in none at 6.52 Å. The spins form alternating (100) layers, 5.6 Å apart. The pairs that Se bridges at over 140° are Eu–Se–Eu at 6.52 Å (149°), all parallel. The moments within atomic spheres, whose radii are about 0.4 of each atom's shortest bond and so grow with it, are Eu ±6.84 μB.", "This is the lowest state found from nine collinear starts. On the structure relaxed from parallel spins, rougher runs with fewer k-points give the states these energies in meV per Eu, by the share of Eu–Eu pairs that are opposed: this order (all at 5.58 Å and none at 6.52 Å), −2.4; all at 5.58 Å and half at 6.52 Å, −2.3; none at 5.58 Å and all at 6.52 Å, −2.0; half at 5.58 Å and all at 6.52 Å, −2.0; parallel, 0. With the full k-points, and relaxed only where that promised a gain, this state lies 2.4 meV per Eu below parallel spins. This order promised next to none, so its structure is the one to which the parallel start relaxed. The list leaves out further states, from −1.9 up.", "Band gap (BLYP): 0.14 eV, direct, at Γ. The valence bands are as high at the zone-boundary point k = (0.5, 0, 0), to within 0.01 eV. Here k is in the reciprocal axes of the conventional cell."]}, "run_times": {"this_calculation": ["The learned potential PET-OMat, first guess at the structure, which DFT may not use (14 atoms): 11 s on 4 vCPUs (AMD EPYC).", "BLYP single point, 6 runs (14 atoms, spin-polarised): from 26 s (32 k-points) to 57 s (128 k-points, light settings) on 4 vCPUs (AMD EPYC), summing to 4.0 min.", "BLYP single point, 10 runs (spin-polarised): from 15 s (14 atoms, 96 k-points, light settings) to 53 s (28 atoms, 48 k-points, light settings) on 16 vCPUs, summing to 4.8 min.", "BLYP relaxation (14 atoms, 108 k-points, spin-polarised, 7 steps): 33 s on 16 vCPUs (AMD EPYC).", "BLYP single point with band energies, 2 runs (14 atoms, 108 k-points, spin-polarised): 73 s (bands at 27 k-points) and 1.8 min (bands at 79 k-points) on 16 vCPUs (Intel Xeon).", "Together these used 2.5 vCPU-hours."]}}